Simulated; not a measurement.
{"formula": "ZnMoN2", "space_group": "P6_3mc", "property": "quasiparticle band gap", "method": {"name": "G₀W₀ from HSE06, without phonons or spin–orbit coupling", "program": "dft", "known_error": "In our tests on six crystals whose gaps in r²SCAN are too narrow to start from, G₀W₀ from HSE06 without spin–orbit coupling was 0.1 to 0.5 eV wider than the measured gap."}, "notes": ["The DFT code gives the quasiparticle levels, and our own scripts extrapolate them in plane waves and k-points and interpolate them onto a denser mesh of k-points.", "Coordinates of k are in the reciprocal axes of the conventional cell."], "values": {"band_gap_eV": 0.59, "gap_type": "indirect", "valence_top_at": "Γ", "conduction_bottom_at": "near k = (0.16, 0.16, 0)", "least_direct_gap_eV": 2.06, "least_direct_gap_at": "near k = (0.09, 0.08, 0)", "numerical_error_eV": 0.08, "quasiparticle_weight_at_valence_top": 0.78, "quasiparticle_weight_at_conduction_bottom": 0.8, "gap_between_the_same_states_in_HSE06_eV": 0.55, "gap_between_the_same_states_with_bare_exchange_eV": 5.1}, "structure": {"cell": {"a": 2.915, "c": 11.409}, "sites": [["Zn", "2b", "1/3", "2/3", 0], ["Mo", "2b", "1/3", "2/3", 0.2294], ["N", "2b", "1/3", "2/3", 0.6125], ["N", "2b", "1/3", "2/3", 0.8355]], "relaxed_in": "r²SCAN", "starting_structure": "a calculated one from the Materials Project"}, "ground_state": {"method": "r²SCAN", "program": "dft", "energy_above_hull_meV_per_atom": 8, "band_gap_eV": 0.07, "magnetic_order": "none"}, "notes_on_the_results": {"notes": ["On 192 k-points, with the screening and the empty bands cut off at 100 eV, G₀W₀'s gap is an unconverged 0.40 eV. Extrapolating the mesh, from 98 and 192 points, changes that by 0.00 eV. Extrapolating the basis, by runs with harder PAW files and cutoffs of up to 400 eV on a coarser mesh, and by a remainder that is fitted to higher cutoffs in small cells, changes it by +0.18 eV. An edge lies between the mesh's points, where the correction is interpolated. The numerical error is about ±0.08 eV, mostly from carrying the basis's effect from the coarser mesh to the edge states.", "Spin–orbit coupling changes r²SCAN's gap by under 0.02 eV."]}, "run_times": {"this_property": ["G₀W₀@HSE06 quasiparticle energies with their ground state, 2 runs (8 atoms, 227 bands, 100 eV screening cutoff): 12 s (9 k-points) and 56 s (98 k-points) on 4 vCPUs (Intel Xeon).", "G₀W₀@HSE06 quasiparticle energies with their ground state, 4 runs (8 atoms): from 9 s (9 k-points, 843 bands, 260 eV screening cutoff) to 48 s (9 k-points, 1,569 bands, 400 eV screening cutoff) on 16 vCPUs, summing to 99 s.", "r²SCAN single point with band energies, 2 runs (8 atoms, 363 k-points): 6 s (bands at 34 k-points) and 6 s (bands at 3 k-points) on 4 vCPUs (Intel Xeon).", "r²SCAN+SOC single point with band energies (8 atoms, 243 k-points, with a search for the band edges over many further k-points): 3 s on 16 vCPUs (AMD EPYC).", "Together these used 33 vCPU-minutes."]}}